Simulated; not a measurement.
{"formula": "Ca3SbP", "space_group": "Pmmn", "property": "phonon spectrum", "method": {"name": "harmonic phonons by finite displacements in r²SCAN+rVV10", "program": "The DFT code for the forces and phonopy 4.13 for the interpolation, with our own scripts for the force constants and sums", "known_error": "In our tests of r²SCAN on insulators without moments, the highest optical frequency at Γ, without any longitudinal shift, was typically 1.3% from the measured one (91 crystals) and the entropy at 298 K 1.2% (62), with nine in ten within about 6 and 4%, but one soft polar mode was 30% too low."}, "notes": ["The force constants are from frozen waves at 8 distinct wavevectors, on a superlattice that is at least 8 Å across.", "The LO–TO splitting is from Born charges and ε∞ found by perturbation theory with r²SCAN.", "The optical frequencies at Γ are without the shift of the longitudinal modes.", "On a superlattice under 10 Å across the displacements may be off by 5% or more, since it has few of the long waves on which they rest.", "The sums over the modes are given whether or not the crystal survives to each temperature, and leave out anharmonicity and thermal expansion.", "An instability between the calculated wavevectors could be missed, as could a weak one to a uniform strain.", "The Debye temperature is that of a Debye spectrum with the same mean frequency, and can lie far from the usual one, which rests on the sound waves.", "The dispersion's lines are in the reciprocal axes of the conventional cell, and run from Γ up to the wave that doubles the primitive cell. A point with * is interpolated, which is least sure for the lowest branches, and can make a real mode imaginary. At ζ = 0 the longitudinal modes have their shift for that direction. On a superlattice under 10 Å across, a low mode with * can be off by half or more, as one was in our test of HfVGe.", "Wavevectors q are in the reciprocal axes of the conventional cell.", "The values leave out spin–orbit coupling.", "The remaining notes are on the crystal's structure and ground state.", "Without spin–orbit coupling, a narrow gap in r²SCAN+rVV10 of a compound of Sb, Te, Hg or Tl can be too wide as well as too narrow."], "values": {"has_imaginary_modes": false, "highest_frequency_cm-1": 317, "optical_frequencies_at_gamma_cm-1": [32, 60, 82, 84, 93, 110, 114, 119, 128, 132, 135, 137, 162, 179, 192, 201, 206, 207, 217, 223, 224, 226, 241, 250, 257, 274, 276], "highest_longitudinal_frequency_at_gamma_cm-1": 317, "frequencies_at_zone_boundary_cm-1": {"q = (0, 0, 1/2)": [38, 44, 52, 55, 60, 71, 77, 80, 101, 114, 114, 133, 135, 139, 148, 162, 174, 201, 202, 204, 207, 207, 223, 226, 227, 242, 250, 260, 279, 316], "q = (0, 1/2, 1/2)": [46, 46, 75, 75, 79, 79, 85, 85, 97, 97, 136, 136, 161, 161, 166, 166, 183, 183, 192, 192, 208, 208, 214, 214, 222, 222, 259, 259, 293, 293], "q = (1/2, 0, 0)": [46, 46, 65, 65, 80, 80, 115, 115, 121, 121, 135, 135, 142, 142, 157, 157, 176, 176, 191, 191, 226, 226, 228, 228, 237, 237, 256, 256, 268, 268], "q = (1/2, 0, 1/2)": [49, 49, 67, 67, 80, 80, 107, 107, 119, 119, 135, 135, 142, 142, 158, 158, 175, 175, 202, 202, 206, 206, 236, 236, 238, 238, 263, 263, 266, 266], "q = (0, 1/2, 0)": [58, 58, 66, 66, 67, 67, 80, 80, 109, 109, 122, 122, 163, 163, 166, 166, 180, 180, 190, 190, 209, 209, 222, 222, 233, 233, 263, 263, 284, 284], "q = (1/2, 1/2, 0)": [66, 66, 70, 70, 70, 70, 113, 113, 122, 122, 139, 139, 154, 154, 174, 174, 175, 175, 194, 194, 217, 217, 224, 224, 237, 237, 254, 254, 261, 261], "q = (1/2, 1/2, 1/2)": [67, 67, 70, 70, 76, 76, 105, 105, 129, 129, 131, 131, 152, 152, 176, 176, 179, 179, 191, 191, 222, 222, 227, 227, 238, 238, 246, 246, 261, 261]}, "dispersion_cm-1": {"(ζ, 0, 0)": {"ζ = 0": [0, 0, 0, 32, 60, 82, 84, 93, 114, 114, 119, 128, 132, 135, 137, 162, 179, 192, 201, 206, 208, 217, 223, 224, 241, 250, 257, 274, 276, 287], "ζ = 1/4*": [45, 53, 53, 64, 66, 83, 93, 101, 108, 110, 129, 133, 133, 140, 163, 168, 171, 175, 193, 203, 214, 214, 224, 236, 239, 243, 255, 265, 265, 285], "ζ = 1/2": [46, 46, 65, 65, 80, 80, 115, 115, 121, 121, 135, 135, 142, 142, 157, 157, 176, 176, 191, 191, 226, 226, 228, 228, 237, 237, 256, 256, 268, 268]}, "(0, ζ, 0)": {"ζ = 0": [0, 0, 0, 60, 71, 82, 84, 93, 110, 117, 119, 132, 135, 137, 138, 162, 179, 192, 201, 206, 207, 217, 223, 224, 226, 250, 257, 274, 276, 291], "ζ = 1/4*": [33, 35, 52, 62, 71, 79, 83, 88, 109, 117, 120, 120, 139, 148, 154, 163, 182, 193, 201, 207, 208, 208, 219, 223, 225, 241, 264, 271, 276, 289], "ζ = 1/2": [58, 58, 66, 66, 67, 67, 80, 80, 109, 109, 122, 122, 163, 163, 166, 166, 180, 180, 190, 190, 209, 209, 222, 222, 233, 233, 263, 263, 284, 284]}, "(0, 0, ζ)": {"ζ = 0": [0, 0, 0, 32, 60, 82, 84, 93, 110, 114, 128, 132, 135, 135, 137, 162, 179, 192, 201, 206, 207, 217, 223, 224, 226, 241, 250, 268, 276, 317], "ζ = 1/4*": [26, 32, 35, 43, 56, 75, 86, 87, 103, 114, 126, 133, 134, 135, 143, 162, 176, 195, 202, 205, 207, 212, 223, 225, 227, 242, 250, 264, 277, 317], "ζ = 1/2": [38, 44, 52, 55, 60, 71, 77, 80, 101, 114, 114, 133, 135, 139, 148, 162, 174, 201, 202, 204, 207, 207, 223, 226, 227, 242, 250, 260, 279, 316]}}, "density_of_states": {"bin_width_cm-1": 20, "percent_of_modes": [0, 1, 6, 12, 5, 7, 11, 5, 11, 7, 9, 10, 7, 6, 2, 0]}, "mean_frequency_cm-1": 162, "mean_frequency_by_element_cm-1": {"Ca": 164, "Sb": 94, "P": 223}, "debye_temperature_of_the_mean_frequency_K": 310, "widest_gap_cm-1": 0, "zero_point_energy_meV_per_atom": 30.1, "vibrational_free_energy_meV_per_atom": {"50 K": 29, "100 K": 25, "200 K": 5, "298 K": -26, "600 K": -164, "1000 K": -407}, "vibrational_entropy_J_per_K_mol_atoms": {"50 K": 4.1, "100 K": 12.3, "200 K": 25.7, "298 K": 34.8, "600 K": 51.7, "1000 K": 64.3}, "isochoric_heat_capacity_J_per_K_mol_atoms": {"50 K": 7.7, "100 K": 16.1, "200 K": 22.0, "298 K": 23.5, "600 K": 24.6, "1000 K": 24.8}, "isochoric_specific_heat_at_298_K_J_per_g_K": 0.431, "mean_on_site_force_constant_N_per_m": {"Ca": 72, "Sb": 79, "P": 96}, "rms_displacement_along_one_axis_at_298_K_Å": {"Ca": 0.12, "Sb": 0.106, "P": 0.092}, "rms_displacement_along_one_axis_at_0_K_Å": {"Ca": 0.057, "Sb": 0.042, "P": 0.053}, "rms_displacement_by_axis_at_298_K_Å": {"Ca": {"a": 0.106, "b": 0.143, "c": 0.108}, "Sb": {"a": 0.086, "b": 0.124, "c": 0.106}, "P": {"a": 0.093, "b": 0.09, "c": 0.093}}}, "structure": {"origin_choice": 2, "cell": {"a": 4.484, "b": 7.081, "c": 8.998}, "sites": [["Ca", "2a", 0.25, 0.25, 0.0741], ["Ca", "4e", 0.25, 0.0103, 0.6591], ["Sb", "2b", 0.25, 0.75, 0.1515], ["P", "2a", 0.25, 0.25, 0.3947]], "relaxed_in": "r²SCAN+rVV10", "starting_structure": "a calculated one from the Alexandria database"}, "ground_state": {"method": "r²SCAN+rVV10", "program": "dft", "energy_above_hull_meV_per_atom": 0, "magnetic_order": "none"}, "notes_on_the_results": {"notes": ["The zone's boundary is listed only where a wave doubles the cell. The softest mode there has 64% of its kinetic energy on Ca and 35% on Sb, and moves the atoms mostly along b. Ca moves furthest.", "The spectrum has no gap wider than 6 cm⁻¹."]}, "run_times": {"this_property": ["r²SCAN+rVV10 single point (10 atoms, 96 k-points): 34 s on 4 vCPUs (Intel Xeon).", "r²SCAN+rVV10 single point, 43 runs: from 13 s (10 atoms, 96 k-points) to 42 s (20 atoms, 48 k-points) on 16 vCPUs (Intel Xeon), summing to 19 min.", "r²SCAN DFPT permittivity and Born charges with their ground state (10 atoms, 90 k-points, further k-points of its own for the field's response): 56 s on 16 vCPUs (Intel Xeon).", "phonopy, phonon spectrum and thermal properties from given force constants (10 atoms): 2 s on 4 vCPUs (AMD EPYC).", "phonopy, phonon density of states from given force constants (10 atoms): 2 s on 4 vCPUs (AMD EPYC).", "phonopy, phonon dispersion from given force constants (10 atoms): 2 s on 4 vCPUs (AMD EPYC).", "Together these used 5.4 vCPU-hours."]}}